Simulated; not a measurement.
{"formula": "LaNi2Sn", "space_group": "Pmma", "property": "relaxed structure and formation energy", "method": {"name": "r²SCAN", "program": "dft", "known_error": "On layered and molecular crystals in our tests, it missed measured formation enthalpies by 0.09 eV per atom on average, and without dispersion forces made volumes 4% too large. Its competing phases and elements may have used one too. Put on one zero, their energies agreed within 0.13 meV per atom in nine of ten, but about one magnetic run in fifty ended in another state."}, "notes": ["A learned potential took the relaxation's first steps, and DFT finished it. No distortion of lower symmetry was looked for, except any that an order of spins or orbitals brings, so the crystal may be unstable against one.", "The values with spin–orbit coupling rest on a further run, with no atom moved. All the others leave it out.", "The hull is built from a list of measured and predicted phases of these elements, in the same method. Most of those were relaxed by a learned potential and then loosely by DFT, which in a few left the potential's cell as it was.", "In our tests the cohesive energies of 22 transition metals missed by 0.4 eV per atom on average, and a compound carries its elements' errors in proportion.", "The states at the Fermi level are averaged over about 0.1 eV.", "A label such as Ni1 counts that element's sites, in the structure's order.", "The formation energy is relative to double hcp La, ferromagnetic fcc Ni and grey Sn.", "r²SCAN puts grey tin, the reference for Sn, about 0.1 eV per atom too far below white tin, the metal (against the real difference in Mehl et al., arXiv:2010.07168). So a metal's formation energy can be about 0.1 eV too high for each Sn atom, as our fit to measured intermetallics also finds, with a wide scatter. That changes its energy above the hull only where elemental Sn is a competing phase."], "caution": "Some of these results are doubtful; see the notes after them.", "values": {"formation_energy_eV_per_atom": -0.488, "energy_above_hull_meV_per_atom": 21, "cohesive_energy_eV_per_atom": 4.61, "band_gap_eV": 0.0, "states_at_fermi_level_per_eV_per_atom": 0.77, "unenhanced_sommerfeld_coefficient_mJ_per_K2_per_mol_of_atoms": 1.81, "density_g_per_cm3": 7.87, "volume_Å3_per_atom": 19.77, "magnetic_order": "none", "formation_energy_with_spin_orbit_eV_per_atom": -0.49, "band_gap_with_spin_orbit_eV": 0.0, "states_at_fermi_level_with_spin_orbit_per_eV_per_atom": 0.77, "dimensions_of_bonding": 2, "is_polar": false, "nearest_neighbours_Å": {"Ni–Ni": 2.54, "Ni–Sn": 2.58, "La–Ni": 2.7}, "neighbours": {"La": "7 Ni (1 at 2.70, 2 at 2.99 and 4 at 3.17 Å) and 4 Sn at 3.38 Å [2 more Sn at 3.58 Å]", "Ni1": "6 Ni (4 at 2.54 and 2 at 2.68 Å), 2 Sn at 2.62 Å and 4 La at 3.17 Å [distorted icosahedron]", "Ni2": "6 Ni (4 at 2.54 and 2 at 3.01 Å), 2 Sn at 2.58 Å and 3 La (1 at 2.70 and 2 at 2.99 Å)", "Sn": "4 Ni (2 at 2.58 and 2 at 2.62 Å) and 4 La at 3.38 Å [2 more La at 3.58 Å]"}, "shortest_distances_of_other_pairs_Å": {"Sn–Sn": 3.8}, "lowest_mixture_of_other_formulas": [{"formula": "LaNi5", "space_group": "P6/mmm", "share_of_atoms": 0.429, "formation_energy_eV_per_atom": -0.235, "structure_is_from": "the Materials Project"}, {"formula": "La4Ni2Sn5", "space_group": "C2/m", "share_of_atoms": 0.393, "formation_energy_eV_per_atom": -0.776, "structure_is_by_analogy": true}, {"formula": "LaNi2Sn2", "space_group": "P2_1/m", "share_of_atoms": 0.179, "formation_energy_eV_per_atom": -0.578, "structure_is_from": "OQMD"}], "energy_above_that_mixture_meV_per_atom": 21}, "structure": {"cell": {"a": 5.36, "b": 4.102, "c": 7.195}, "sites": [["La", "2e", 0.25, 0, 0.2804], ["Ni", "2b", 0, 0.5, 0], ["Ni", "2e", 0.25, 0, 0.905], ["Sn", "2f", 0.25, 0.5, 0.6873]], "relaxed_in": "r²SCAN", "before_relaxation": {"source": "a calculated one from the Alexandria database", "space_group": "Pmma", "cell": {"a": 5.369, "b": 4.13, "c": 7.21}, "sites": [["La", "2e", 0.25, 0, 0.2789], ["Ni", "2b", 0, 0.5, 0], ["Ni", "2e", 0.25, 0, 0.8997], ["Sn", "2f", 0.25, 0.5, 0.6785]]}}, "notes_on_the_results": {"notes": ["The strongest bonds, judged by their lengths, form layers, and the shortest contact between those is La–Sn at 3.58 Å.", "Learned potentials relaxed some other structures of this formula and put them higher, and DFT didn't calculate them, so one may still be lower. The nearest is in space group R-3m, and is estimated to lie about 25 meV per atom higher.", "The relaxed crystal is itself among the listed phases, one from Alexandria.", "No lower state came from starting with parallel or opposed spins."]}, "run_times": {"relaxation_and_ground_state": ["The learned potential PET-OMat, first guess at the structure, which DFT may not use (8 atoms): 9 s on 4 vCPUs (Intel Xeon).", "r²SCAN single point, 11 runs: from 10 s (8 atoms, 224 k-points, light settings) to 56 s (16 atoms, 120 k-points, spin-polarised, light settings) on 4 vCPUs (Intel Xeon), summing to 4.3 min.", "r²SCAN single point, 3 runs (spin-polarised, light settings): from 7 s (8 atoms, 210 k-points) to 12 s (16 atoms, 112 k-points) on 16 vCPUs (AMD EPYC), summing to 29 s.", "r²SCAN relaxation (8 atoms, 240 k-points, 6 steps): 21 s on 4 vCPUs (Intel Xeon 6975P-C).", "r²SCAN single point with band energies (8 atoms, 280 k-points, bands at 250 k-points): 84 s on 4 vCPUs (Intel Xeon).", "r²SCAN single point with density of states (8 atoms, 120 k-points, 960-point k-mesh for the density of states): 76 s on 4 vCPUs (Intel Xeon).", "r²SCAN+SOC single point with density of states (8 atoms, 120 k-points, 960-point k-mesh for the density of states): 39 s on 16 vCPUs (Intel Xeon).", "Together these used 48 vCPU-minutes."]}}